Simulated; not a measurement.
{"formula": "Mn2TeSe3", "space_group": "P-3m1", "property": "band gap", "method": {"name": "HSE06, without phonons or spin–orbit coupling", "program": "dft", "known_error": "In our tests HSE06 left no gap in two magnets that are measured to have one of about 1 eV or more."}, "notes": ["The calculation keeps the crystal's symmetry, so it could miss a gap that needs orbitals or charges to order, or atoms to pair.", "The remaining notes are on the crystal's structure and ground state.", "Without a U, r²SCAN+rVV10 can turn an insulating sulfide or selenide with moments into a metal, as r²SCAN did GaV₄S₈ in our tests, though most such metals had no gap in HSE06 either.", "r²SCAN+rVV10 can give a metal moments that are too large, or that the real one lacks, and can choose the wrong order.", "r²SCAN's large moments on Mn made several metals' volumes over 5% too large in our tests."], "caution": "The crystal's structure or ground state is in some doubt; see the notes after the results.", "structure": {"cell": {"a": 7.3, "c": 5.769}, "sites": [["Mn", "1a", 0, 0, 0], ["Mn", "3e", 0.5, 0, 0], ["Te", "2d", "1/3", "2/3", 0.2927], ["Se", "6i", 0.1688, 0.8312, 0.7673]], "relaxed_in": "r²SCAN+rVV10", "starting_structure": "a calculated one from the Alexandria database"}, "values": {"band_gap_eV": 0.0}, "ground_state": {"method": "r²SCAN+rVV10", "program": "dft", "energy_above_hull_meV_per_atom": 44, "band_gap_eV": 0.0, "band_gap_with_spin_orbit_eV": 0.0, "magnetic_order": "ferromagnetic"}, "notes_on_the_results": {"notes": ["Neither spin has a gap at the Fermi level in HSE06.", "The remaining notes are on the crystal's structure and ground state.", "The crystal's relaxation moved far from the starting structure."]}, "run_times": {"this_property": ["HSE06 single point with band energies (12 atoms, 80 k-points, bands at 7 k-points, spin-polarised): 1.9 min on 16 vCPUs (AMD EPYC).", "HSE06 single point with band energies (12 atoms, 80 k-points, bands at 7 k-points, spin-polarised): 71 s on 32 vCPUs (AMD EPYC).", "PBEsol+U single point, 6 runs (12 atoms, 12 k-points, spin-polarised): 7 to 11 s each on 4 vCPUs (AMD EPYC), summing to 55 s.", "PBEsol+U search for the lowest filling of the orbitals (12 atoms, 12 k-points, spin-polarised, light settings): 10 s on 4 vCPUs (AMD EPYC).", "Together these used 73 vCPU-minutes."]}}